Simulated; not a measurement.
{"formula": "Ba2MgGa3Sn4", "space_group": "P-4m2", "property": "optical response and colour of a metal", "method": {"name": "r²SCAN", "program": "dft", "known_error": "In our tests on 21 metals, its reflectance near 633 nm missed the measured one by 4 percentage points in the median, but by 19 to 28 in copper, TiN and AuAl₂, and in an earlier test by 38 in VN."}, "notes": ["The spectrum is that of independent particles, without local fields or spin–orbit coupling. The free electrons' damping isn't calculated, but taken as 0.1 eV. The transitions between bands are smeared by 0.1 eV, and their lifetimes, which would smooth peaks and dips, are left out.", "A reflectance is a flat surface's at normal incidence, and the colour is that of its mirror reflection in daylight. They and ε are means over polarisations. The film is free-standing and has that mean ε, and the sunlight is AM1.5G. The sphere is far smaller than the wavelength, and a value for a range is a mean over photon energy.", "The lowest plasmon is taken as the first energy at which ε₁ rises through zero with an ε₂ under 2, or under 5 if that zero is sharp. The strongest peak of energy loss can lie far higher. Over 8 eV ε₁ often grazes zero, so the plasmon can be many eV wide, and another zero could have counted. Its energy hasn't been tested against measurement.", "The remaining notes are on the crystal's structure and ground state.", "r²SCAN puts grey tin, the reference for Sn, about 0.1 eV per atom too far below white tin, the metal (against the real difference in Mehl et al., arXiv:2010.07168). So a metal's formation energy can be about 0.1 eV too high for each Sn atom, as our fit to measured intermetallics also finds, with a wide scatter. That changes its energy above the hull only where elemental Sn is a competing phase."], "structure": {"cell": {"a": 5.059, "c": 10.882}, "sites": [["Ba", "2g", 0, 0.5, 0.2506], ["Mg", "1a", 0, 0, 0], ["Ga", "1b", 0.5, 0.5, 0], ["Ga", "2g", 0, 0.5, 0.6196], ["Sn", "1c", 0.5, 0.5, 0.5], ["Sn", "1d", 0, 0, 0.5], ["Sn", "2g", 0, 0.5, 0.8692]], "relaxed_in": "r²SCAN", "starting_structure": "a calculated one from the Alexandria database"}, "values": {"unscreened_plasma_energy_of_free_electrons_eV": 4.61, "least_unscreened_plasma_energy_over_polarisations_eV": 1.19, "polarisation_of_plasmon_and_onset": "across c", "lowest_plasmon_eV": 11.46, "interband_onset_eV": null, "reflectance_percent": {"450 nm": 61, "550 nm": 59, "633 nm": 56, "650 nm": 56}, "permittivity_at_633_nm": {"ε1": 5.8, "ε2": 27}, "interband_ε2": {"0.5 eV": 38, "0.75 eV": 22, "1 eV": 20, "1.25 eV": 18, "1.5 eV": 21, "2 eV": 27, "3 eV": 17, "5 eV": 4.8}, "colour_CIELAB": {"L*": 81, "a*": -1, "b*": -1, "C*": 2}, "sunlight_absorbed_by_an_opaque_piece_percent": 40, "daylight_through_a_10_nm_film_percent": 16, "width_of_hyperbolic_range_eV": 0.24, "absorption_of_a_small_sphere_in_water_um2_per_um3": {"400 to 700 nm": 12, "700 to 1350 nm": 4.9}, "mean_interband_ε2_from_800_to_2500_nm": 22}, "ground_state": {"method": "r²SCAN", "program": "dft", "energy_above_hull_meV_per_atom": 47, "magnetic_order": "none"}, "notes_on_the_results": {"notes": ["The free electrons' plasma energy is 4.61 eV (5.6 across c and 1.2 along c). The plasmon is given for light polarised across c, where the crystal conducts best. That polarisation's ε₁ first rises through zero at 1.52 eV, but with an ε₂ of 20 that is too damped to count as a plasmon. The lowest zero that is sharp, or has little loss, is the plasmon at 11.46 eV.", "Up to 8 eV, the mean ε₂ of the transitions between bands has a local peak of 28 at 2.1 eV. For light polarised across c, the ε₂ of the transitions between bands is already over 1 at 0.3 eV, the lowest energy that is looked at, so no onset is given. A clear window, in which it stays under 1 just above the plasmon, is looked for only where the plasmon lies under 5 eV.", "At 633 nm, depending on the polarisation, it reflects 55% across c and 58% along c, a contrast of 2 points by the unrounded values.", "The absorption of a small sphere of it in water has no strong, clear peak between 0.5 and 5 eV, but rises to 99 μm² per μm³ by 5 eV. The sphere's plasmon needs ε₁ near −3.5 and a small ε₂.", "From 0.62 eV to 0.86 eV the crystal is hyperbolic: ε₁ is negative for one polarisation and positive for another, and in both larger in size than ε₂. The loss matters least at 0.70 eV, where ε is −52 + 38i across c and 19 + 13i along c. Its lower end is set by the positive ε₁, and just beyond it ε is 17 + 18i along c. Its upper end is set by the negative ε₁, and just beyond it ε is −28 + 29i across c."]}, "run_times": {"this_property": ["r²SCAN single point with independent-particle optics (10 atoms, 216 k-points, 151 bands, k·p interpolation between the k-points): 1.9 min on 4 vCPUs (AMD EPYC)."]}}